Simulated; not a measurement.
{"step": "CCHCCO* → CCHC* + CO*", "face": "Ru(10-15)", "about": "Part of a network of reactions for the thermal atomic layer deposition of Ru on itself. The slab was cut from the crystal at rev-vdW-DF2's lattice (a = 2.711, c = 4.276 Å), and is 7.2 Å thick, with its lowest 50% of atoms held. It has narrow (0001) terraces, between steps of both close-packed sorts. In rev-vdW-DF2's tests of this slab with Cl, CO and an adatom, a finer k-mesh than the energies' moved an energy of adsorption by up to 0.01 eV (0.6%), a wider cell (where the site was the same) by 0.01 eV (0.6%), and more held layers by 0.13 eV (7.0%), where the percentages are of those energies' mean size.", "method": "Plane-wave PAW DFT in our DFT code. rev-vdW-DF2 made the structures and vibrations, from starts that learned potentials proposed, and r²SCAN+rVV10, optB88-vdW and RPBE are single points on those structures. optB88-vdW is close kin to rev-vdW-DF2, so their agreement shows little, and RPBE has no dispersion, so it binds large fragments too weakly. A star marks what is adsorbed. Each fragment is alone in its cell on a clean face, where a film that grows is crowded and rough. Energies are electronic, with no zero-point energy unless they say so. The slab is Ru80, with its lowest 40 atoms held, in a cell of 1.35 nm² by 22.5 Å, with a dipole correction. Its k-mesh is 2×2 shifted for structures and 3×3 for energies, which are extrapolated from a Gaussian smearing of 0.2 eV. Each energy had a search for lower electronic states. rev-vdW-DF2's also tested for a magnet, and the other methods have spin only where it found one. Wavenumbers are with the slab held still, so by the reduced mass the stretch of a bond to one of its atoms is too low, by up to about half where that atom is much the lighter. Reactants and products are each at their lowest found, and apart, from runs that aren't among those timed here. Atoms count as bonded within 1.22 times the sum of their covalent radii plus 0.1 Å, and hollows of different stacking aren't told apart.", "search": "The learned potential PET-MAD began 18 scans and 40 guesses with the bonds half made, and refined the lowest, which it also tried at 24 other places. Another learned potential climbed from 32 copies of the lowest tops. DFT tried 3 of the lowest paths, and a lower one may exist. Moves between sites and conformers are taken to be faster than the step. One calculator jumped between all these structures, which is the likely cause of any warning on its trajectory's energy.", "known_errors": ["Against 15 barriers of small molecules on Ru, Rh, Ir and NiAl, derived from measurements (three are those of functionals that match molecular beams, one of them RPBE), the mean absolute error was 0.41 eV (46% of the mean size) in rev-vdW-DF2, 0.50 (55%) in r²SCAN+rVV10, 0.35 (39%) in optB88-vdW and 0.16 (18%) in RPBE. On average rev-vdW-DF2 put the 7 from the gas 0.56 eV (77%) too low, the 5 splittings on the surface 0.29 eV (31%) too low and the 3 recombinations 0.28 eV (22%) too high. In rev-vdW-DF2, 29 differences between them of over 0.2 eV (0.87 on average) were 58% off, and 86% had the right sign. So rev-vdW-DF2 missed our pass mark (0.2 eV and 25%, with differences under 50% off and 85% right in sign). RPBE met it. Trends between faces are barely tested. No measured case had a halogen, a precursor or a large ligand, or was on Mo or a silicide.", "A random 162 steps were searched again on PET-MAD alone, about three times as hard and from another seed. In rev-vdW-DF2 its top was over 0.1 eV lower (about 14% of a typical barrier) in 24, and that much higher in 11. Only 10 of the lower ones were converged saddles that lead to the products, and those were at most 0.5 eV lower.", "As a test of the program alone, VASP made r²SCAN+rVV10 single points on the same structures for 1099 steps of smaller fragments without spin. Its barriers differed from our DFT code's by a mean 0.004 eV (0.6% of their mean size), and by at most 0.03."], "outcome": "The top is a saddle that was converged on DFT's forces, with a negative curvature along its mode. DFT relaxations from its two sides gave the structures before and after it. Those could stop at 0.05 eV/Å, so either may be a shelf and no true minimum.", "top_above_the_reactants_eV": {"rev-vdW-DF2": 0.4, "r²SCAN+rVV10": 0.41, "optB88-vdW": 0.36, "RPBE": 0.17, "range": "0.24 eV, 72% of their mean size (0.05 eV without RPBE)"}, "reaction_energy_eV": {"rev-vdW-DF2": -0.71, "r²SCAN+rVV10": -0.84, "optB88-vdW": -0.7, "RPBE": -0.56, "range": "0.28 eV, 40% of their mean size (0.14 eV without RPBE)", "signs": "agree"}, "rates": {"about": "By transition-state theory, at kT/h over the highest in free energy of the top and the two sides, with no tunnelling, diffusion or count of equivalent paths. Where two fragments meet, a constant is per site, and is to be multiplied by both coverages. The adsorbate's atoms vibrate harmonically on a rigid slab, with imaginary modes and those under 50 cm⁻¹ raised to that, which understates the entropy of what is loosely bound.", "°C": [200, 300, 400], "forward": {"rev-vdW-DF2_zero_point_change_to_the_top_eV": -0.04, "rev-vdW-DF2_prefactor_over_the_top_at_300_°C_per_s": "2.6e+13", "log10_rate_constant_per_s": {"rev-vdW-DF2": [9.4, 10.2, 10.7], "r²SCAN+rVV10": [9.4, 10.1, 10.7], "optB88-vdW": [9.9, 10.6, 11.1], "RPBE": [11.9, 12.2, 12.4], "range": [2.5, 2.1, 1.7], "range_without_RPBE": [0.5, 0.5, 0.4]}}, "backward": {"rev-vdW-DF2_zero_point_change_to_the_top_eV": 0.01, "rev-vdW-DF2_prefactor_over_the_top_at_300_°C_per_s": "2.7e+13", "log10_rate_constant_per_s": {"rev-vdW-DF2": [1.5, 3.6, 5.1], "r²SCAN+rVV10": [0.0, 2.4, 4.1], "optB88-vdW": [2.1, 4.1, 5.5], "RPBE": [5.5, 6.9, 7.9], "range": [5.5, 4.5, 3.8], "range_without_RPBE": [2.1, 1.7, 1.4]}}}, "in_rev-vdW-DF2": {"apart": {"CCHCCO*": "C to 3 Ru; C to 1 Ru; C to 2 Ru (×2); O to 1 Ru", "CCHC*": "C to 2 Ru; C to 1 Ru; C to 3 Ru", "CO*": "C to 3 Ru; O to 2 Ru"}, "along_the_path": {"before": {"eV_against_the_top_on_the_structures_mesh": -0.25, "parting_C4–C5_Å": 1.4, "bonded": "C to 3 Ru; C to 1 Ru (×2); C to 2 Ru"}, "top": {"eV_against_the_top_on_the_structures_mesh": 0.0, "parting_C4–C5_Å": 1.77, "bonded": "C to 3 Ru; C to 1 Ru (×2); C to 2 Ru"}, "after": {"eV_against_the_top_on_the_structures_mesh": -0.95, "parting_C4–C5_Å": 2.81, "bonded": "C to 3 Ru; C to 1 Ru; C to 2 Ru (×2)"}}, "at_the_top": {"bonds_to_the_slab_Å": {"C1–Ru(s)": [1.97, 2.04, 2.08], "C2–Ru(s)": [2.45], "C4–Ru(s)": [1.93, 2.08], "C5–Ru(s)": [1.92]}, "own_bonds_Å": {"C1–C2": 1.43, "C2–H3": 1.09, "C2–C4": 1.43, "C4–C5": 1.77, "C5–O6": 1.18}, "bader_charge_e": -1.03, "bader_charges_e": {"C1": -0.49, "C2": -0.06, "H3": 0.08, "C4": -0.37, "C5": 0.89, "O6": -1.08}, "work_function_eV": {"clean": 4.87, "with_it": 5.16}, "d_band_centre_of_the_bonded_atoms_when_clean_eV": -1.45, "largest_move_of_a_slab_atom_Å": 0.17, "wavenumbers_cm-1": "372i 41 165 268 316 347 369 403 430 466 622 627 788 1103 1141 1233 1835 3037", "structure_Å": "C1 0.00 0.00 -0.03; C2 0.70 0.69 1.01; H3 0.17 1.36 1.71; C4 2.07 0.33 1.18; C5 2.60 -1.22 1.86; O6 2.44 -1.54 2.98; Ru(s) 0.34 1.46 -1.47; Ru(s) 0.65 -1.32 -1.44; Ru(s) -1.86 -0.18 -0.65; Ru(s) 2.66 1.68 -0.07; Ru(s) 2.94 -1.12 -0.03"}}, "run_times": ["a search for a fragment's poses with the learned potential PET-MAD (86 atoms): 818 s on 16 vCPUs (AMD EPYC).", "a search for a step's saddles with the learned potential PET-MAD (86 atoms): 871 s on 16 vCPUs (AMD EPYC).", "rev-vdW-DF2 search for a saddle and its ends in our DFT code, with the learned potential PET-MAD choosing the steps (86 atoms): 1,239 s on 16 vCPUs (AMD EPYC).", "rev-vdW-DF2 relaxation of a slab in our DFT code (80 atoms): 45 s on 16 vCPUs (AMD EPYC).", "rev-vdW-DF2 single point on a slab in our DFT code, with a search for lower electronic states, 3 runs (80 to 86 atoms): 29 to 407 s each on 16 vCPUs (AMD EPYC).", "r²SCAN+rVV10 single point on a slab in our DFT code, with a search for lower electronic states, 2 runs (80 to 86 atoms): 156 to 205 s each on 16 vCPUs (AMD EPYC).", "optB88-vdW single point on a slab in our DFT code, with a search for lower electronic states, 2 runs (80 to 86 atoms): 54 to 66 s each on 16 vCPUs (AMD EPYC).", "RPBE single point on a slab in our DFT code, with a search for lower electronic states, 2 runs (80 to 86 atoms): 37 to 45 s each on 16 vCPUs (AMD EPYC).", "searches for saddles and their ends with a learned potential, and not DFT (86 atoms): 50 s on one shared H100.", "rev-vdW-DF2 force constants of an adsorbate by finite differences in our DFT code (86 atoms): 980 s on 16 vCPUs (AMD EPYC)."]}